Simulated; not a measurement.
{"material": "amorphous SiO₂/largely crystalline HfO₂ with an oxide layer of 75% Tl and 25% Sc", "family": "dipole layers between amorphous silica and largely crystalline hafnia", "design": {"dopant": "Sc", "codopant": "Tl", "share": 75}, "added_cations_1e14_per_cm2": {"Sc": 1.81, "Tl": 5.44}, "method": "Learned potentials made this structure. NEP89 quenched the two films, and PET-MAD relaxed them, and then, with every mass set to 25 u, melted the middle of the stack at 5000 K, held it at 3200 K for 4.5 ps, cooled it to 1400 K in 9 ps and then to 100 K, and relaxed it. r²SCAN at 500 eV (PAW, Γ point, dipole correction) then relaxed it for up to 12 steps, towards 0.12 eV/Å. Atoms tagged 0 stayed where the potentials put them, and those tagged 2 moved as one body. The undoped stacks' and crystalline oxides' values were calculated beforehand in the DFT code, with the same PAW files. A threshold shift is the vacuum step of a blank, which is the same stack with a layer of HfO₂, less this stack's.", "check_against_measurements": "This method missed its check: for six elements, differences between mean shifts were 0.32 V off, where 0.25 was allowed and predicting no change gives 0.44. That supports a large change's direction, and not its size. The other quantities are unchecked. Measured with Sc alone, in other stacks: −0.05 V for a whole film of its oxide, with fixed charge taken out (Adachi et al., ECS Transactions 11(4), 157, 2007). No measured shift was compared for Tl.", "limits": "There is no silicon channel, gate metal or fixed charge, and the layer was put at the interface by hand. The potentials have no explicit long-range electrostatics. PET-MAD's energies favour large dipoles more than r²SCAN's do, so it probably exaggerates differences between layers. The slab's free faces can set its gap. The melt's height is fixed by an assumed volume for each oxide, which the added thickness mostly repeats.", "note": "This is one small glass. Its step scatters from glass to glass by 0.6 to 1.2 V, depending on the layer, so only the mean of many is a prediction. A state's shares are as the DFT code divides it among the atoms, and another division would give other shares.", "zero_of_the_shifts": "The blank only adds HfO₂ to HfO₂, which should shift nothing, yet its vacuum step lies 0.26 ± 0.05 V from that of the stack with no layer, for an unknown cause. So the zero of these shifts is unsure by about that much, and those from the blank were mostly more negative than the measured ones.", "threshold_shift_of_all_cells_V": {"mean": -1.043, "standard_error": 0.072, "cells": 125, "mean_from_the_stack_with_no_layer": -0.776}, "r2SCAN": {"vacuum_step_hafnia_less_silica_eV": -0.016, "slab_gap_eV": 3.319, "highest_filled_state_shares": {"O": 0.72, "Si": 0.0, "Hf": 0.04, "Tl": 0.23, "Sc": 0.01}, "lowest_empty_state_shares": {"O": 0.32, "Si": 0.0, "Hf": 0.07, "Tl": 0.42, "Sc": 0.18}, "threshold_shift_V": -1.477, "largest_force_left_eV_per_angstrom": 0.116, "dopants": {"Sc": {"effective_coordination_number": 4.54, "oxygen_bond_angstrom": 2.07, "share_of_its_oxygens_on_Si": 0.11, "share_of_its_oxygens_on_Hf": 0.89}, "Tl": {"effective_coordination_number": 4.0, "oxygen_bond_angstrom": 2.684, "share_of_its_oxygens_on_Si": 0.25, "share_of_its_oxygens_on_Hf": 0.83}}, "Si_O_Si_bridges": 46, "oxygens_on_one_Si": 4, "O_O_bonds": 0}, "HSE06_on_that_structure": {"vacuum_step_hafnia_less_silica_eV": -0.03, "slab_gap_eV": 4.005}, "structure_from_the_learned_potentials": {"cell_angstrom": [10.5, 10.5, 29.0], "elements": "O Si Si O O Si Si O O Si O O Si O O O O O Si O O O O O O O O O Si O O Si O O O Si Si O O O Si O O O Si O O Si O O Si Si Si O Si O O O O Si O O Si Si Si O Si Si O O O O Hf Hf O Hf Hf O O O Hf Hf O O O O O O O O O O Hf O O O Hf Hf Hf O O O O O O Hf O Hf O O O O O O O O O Hf Hf Hf O O O Hf O O O Hf O O Hf Hf Hf O O Hf O O Hf O O Hf O Hf O Tl Tl Tl Tl O O Sc O O Sc O Tl Tl", "tags": "10001011111010010011000010101010111011110000100001011100011010100010011012111211221212221212222112122111222112121122222121111112121121222211112211111111111111", "positions_angstrom": [[10.182, 0.05, 10.004], [2.773, 7.508, 6.118], [5.548, 6.995, 6.922], [3.584, 1.217, 7.863], [2.43, 1.321, 10.252], [3.217, 6.475, 8.628], [10.422, 4.884, 10.64], [9.243, 3.917, 11.228], [4.718, 0.164, 9.867], [4.757, 9.799, 11.225], [8.386, 2.466, 9.215], [2.497, 7.604, 7.718], [2.342, 0.961, 11.837], [8.548, 8.969, 5.96], [0.393, 4.509, 6.697], [10.003, 8.737, 12.048], [6.854, 7.806, 7.434], [10.115, 5.268, 9.06], [3.83, 1.435, 9.428], [4.943, 8.259, 10.778], [9.142, 8.653, 8.53], [6.147, 5.694, 6.16], [2.276, 0.732, 5.731], [8.913, 0.657, 7.497], [2.561, 2.312, 12.684], [10.33, 0.14, 5.353], [0.865, 0.47, 12.288], [8.212, 4.478, 7.404], [10.083, 10.28, 11.606], [4.796, 1.503, 5.581], [10.305, 6.308, 11.375], [2.027, 4.667, 6.65], [2.939, 6.791, 10.192], [8.692, 0.351, 12.177], [4.58, 2.79, 9.954], [0.05, 9.358, 8.951], [5.414, 4.142, 9.623], [3.451, 10.273, 12.106], [6.085, 10.279, 12.061], [1.838, 6.057, 15.623], [6.69, 4.342, 6.861], [7.545, 0.778, 5.237], [4.416, 7.71, 5.966], [2.776, 3.269, 6.241], [7.302, 0.583, 11.39], [5.593, 3.934, 8.003], [2.401, 5.958, 5.682], [9.656, 5.201, 7.512], [9.346, 6.672, 6.901], [7.153, 2.206, 11.537], [8.824, 0.057, 5.965], [1.777, 3.764, 12.765], [0.609, 7.704, 11.442], [0.875, 8.323, 9.936], [1.202, 10.078, 6.058], [2.55, 5.073, 8.139], [4.798, 6.534, 8.282], [1.259, 4.148, 11.215], [4.818, 5.341, 10.519], [6.364, 1.635, 5.994], [6.926, 4.364, 10.169], [6.475, 1.238, 7.576], [7.966, 3.237, 10.564], [3.366, 1.736, 6.348], [7.773, 1.135, 8.559], [0.888, 9.844, 7.648], [4.309, 6.776, 11.116], [8.456, 7.984, 7.226], [6.737, 3.186, 5.749], [2.905, 4.78, 13.273], [7.416, 0.182, 9.821], [1.851, 8.677, 5.465], [4.542, 5.791, 19.558], [4.565, 2.265, 23.337], [8.639, 0.204, 17.716], [7.884, 3.54, 19.593], [1.262, 8.955, 19.494], [2.814, 1.116, 23.762], [0.886, 7.446, 18.095], [5.763, 7.318, 19.67], [2.812, 10.182, 22.234], [6.318, 10.181, 22.232], [0.886, 4.768, 17.9], [4.565, 3.518, 21.756], [4.157, 5.69, 17.628], [6.317, 8.808, 23.702], [9.815, 8.807, 23.714], [8.076, 8.77, 21.751], [1.08, 10.101, 17.818], [2.813, 6.369, 23.763], [6.057, 10.421, 15.62], [4.565, 0.793, 21.947], [9.812, 4.927, 22.238], [8.065, 6.046, 21.943], [6.316, 1.116, 23.76], [2.89, 9.989, 20.078], [2.859, 6.66, 13.924], [4.564, 7.515, 23.334], [2.809, 7.05, 17.215], [1.057, 8.769, 21.751], [8.067, 3.52, 21.754], [6.281, 10.101, 20.217], [3.092, 7.424, 19.426], [8.024, 4.873, 18.114], [1.064, 0.796, 21.945], [2.812, 4.929, 22.241], [4.564, 6.043, 21.948], [1.082, 3.727, 19.612], [6.906, 2.057, 18.847], [6.316, 3.557, 23.709], [1.702, 2.101, 18.752], [8.067, 0.796, 21.942], [6.722, 6.973, 15.936], [8.739, 7.737, 18.585], [1.064, 3.518, 21.758], [2.811, 8.808, 23.702], [6.315, 6.368, 23.761], [8.067, 2.263, 23.336], [6.315, 4.93, 22.238], [5.582, 8.621, 16.248], [4.566, 8.768, 21.751], [3.914, 8.856, 17.52], [9.859, 5.03, 20.076], [7.461, 5.077, 16.054], [6.172, 4.635, 20.13], [9.718, 2.561, 19.404], [9.464, 5.568, 16.183], [8.066, 7.515, 23.334], [0.033, 2.42, 16.424], [9.81, 3.555, 23.712], [8.012, 9.404, 19.304], [10.429, 1.28, 18.02], [1.061, 7.516, 23.335], [2.831, 4.692, 20.137], [9.812, 6.364, 23.763], [9.815, 10.177, 22.236], [9.815, 1.112, 23.763], [1.062, 6.044, 21.947], [4.711, 8.937, 19.483], [7.458, 4.684, 14.14], [6.891, 3.043, 16.225], [9.74, 6.028, 18.286], [2.815, 3.558, 23.713], [1.064, 2.262, 23.34], [4.476, 6.759, 12.699], [4.456, 2.162, 19.648], [5.522, 2.948, 14.039], [9.672, 8.67, 16.136], [2.992, 0.85, 16.78], [3.839, 7.682, 15.376], [1.76, 7.602, 12.564], [0.573, 4.382, 15.885], [0.607, 3.786, 13.881], [6.372, 9.309, 17.971], [6.932, 1.188, 17.008], [9.952, 9.935, 20.008], [7.399, 6.615, 12.818], [8.999, 2.378, 14.211]]}, "structure_after_r2SCAN": {"cell_angstrom": [10.5, 10.5, 29.0], "elements": "O Si Si O O Si Si O O Si O O Si O O O O O Si O O O O O O O O O Si O O Si O O O Si Si O O O Si O O O Si O O Si O O Si Si Si O Si O O O O Si O O Si Si Si O Si Si O O O O Hf Hf O Hf Hf O O O Hf Hf O O O O O O O O O O Hf O O O Hf Hf Hf O O O O O O Hf O Hf O O O O O O O O O Hf Hf Hf O O O Hf O O O Hf O O Hf Hf Hf O O Hf O O Hf O O Hf O Hf O Tl Tl Tl Tl O O Sc O O Sc O Tl Tl", "tags": "10001011111010010011000010101010111011110000100001011100011010100010011012111211221212221212222112122111222112121122222121111112121121222211112211111111111111", "positions_angstrom": [[10.197, 0.061, 9.988], [2.773, 7.508, 6.118], [5.548, 6.995, 6.922], [3.584, 1.217, 7.863], [2.423, 1.296, 10.252], [3.217, 6.475, 8.628], [10.409, 4.87, 10.636], [9.23, 3.904, 11.211], [4.713, 0.14, 9.854], [4.757, 9.788, 11.222], [8.368, 2.473, 9.206], [2.497, 7.604, 7.718], [2.336, 0.949, 11.842], [8.548, 8.969, 5.96], [0.393, 4.509, 6.697], [9.94, 8.73, 11.976], [6.854, 7.806, 7.434], [10.115, 5.268, 9.06], [3.823, 1.414, 9.433], [4.93, 8.245, 10.78], [9.142, 8.653, 8.53], [6.147, 5.694, 6.16], [2.276, 0.732, 5.731], [8.913, 0.657, 7.497], [2.511, 2.31, 12.68], [10.33, 0.14, 5.353], [0.872, 0.415, 12.286], [8.212, 4.478, 7.404], [10.074, 10.282, 11.589], [4.796, 1.503, 5.581], [10.298, 6.291, 11.372], [2.027, 4.667, 6.65], [2.927, 6.791, 10.184], [8.696, 0.38, 12.151], [4.576, 2.768, 9.944], [0.05, 9.358, 8.951], [5.4, 4.127, 9.623], [3.466, 10.284, 12.11], [6.096, 10.258, 12.038], [1.64, 6.206, 15.48], [6.69, 4.342, 6.861], [7.545, 0.778, 5.237], [4.416, 7.71, 5.966], [2.776, 3.269, 6.241], [7.297, 0.582, 11.375], [5.593, 3.934, 8.003], [2.401, 5.958, 5.682], [9.656, 5.201, 7.512], [9.346, 6.672, 6.901], [7.115, 2.2, 11.497], [8.824, 0.057, 5.965], [1.72, 3.762, 12.742], [0.565, 7.703, 11.4], [0.864, 8.302, 9.899], [1.202, 10.078, 6.058], [2.55, 5.073, 8.139], [4.798, 6.534, 8.282], [1.249, 4.126, 11.174], [4.772, 5.321, 10.496], [6.364, 1.635, 5.994], [6.908, 4.373, 10.159], [6.475, 1.238, 7.576], [7.943, 3.246, 10.558], [3.366, 1.736, 6.348], [7.773, 1.135, 8.559], [0.888, 9.844, 7.648], [4.293, 6.76, 11.109], [8.456, 7.984, 7.226], [6.737, 3.186, 5.749], [2.824, 4.8, 13.257], [7.424, 0.17, 9.808], [1.851, 8.677, 5.465], [4.283, 6.026, 19.403], [4.291, 2.519, 23.152], [8.376, 0.428, 17.543], [7.616, 3.775, 19.419], [1.011, 9.167, 19.327], [2.54, 1.371, 23.576], [0.636, 7.665, 17.895], [5.496, 7.566, 19.486], [2.537, 10.436, 22.048], [6.043, 10.435, 22.047], [0.632, 4.994, 17.734], [4.29, 3.772, 21.57], [3.911, 5.907, 17.471], [6.042, 9.062, 23.517], [9.54, 9.061, 23.528], [7.801, 9.024, 21.565], [0.806, 10.314, 17.652], [2.538, 6.623, 23.577], [5.856, 10.587, 15.404], [4.29, 1.047, 21.761], [9.538, 5.181, 22.053], [7.79, 6.3, 21.757], [6.041, 1.37, 23.575], [2.615, 10.227, 19.883], [2.767, 6.709, 13.862], [4.29, 7.77, 23.149], [2.572, 7.271, 17.065], [0.782, 9.024, 21.565], [7.792, 3.774, 21.568], [6.01, 10.356, 20.024], [2.819, 7.666, 19.241], [7.78, 5.076, 17.914], [0.789, 1.051, 21.76], [2.537, 5.183, 22.055], [4.289, 6.297, 21.762], [0.817, 3.964, 19.451], [6.652, 2.302, 18.654], [6.042, 3.812, 23.523], [1.432, 2.322, 18.617], [7.792, 1.05, 21.757], [6.484, 7.143, 15.711], [8.509, 7.983, 18.39], [0.789, 3.772, 21.573], [2.536, 9.063, 23.517], [6.04, 6.622, 23.576], [7.792, 2.517, 23.15], [6.04, 5.184, 22.052], [5.369, 8.828, 16.081], [4.291, 9.022, 21.565], [3.675, 9.087, 17.334], [9.595, 5.289, 19.889], [7.241, 5.26, 15.875], [5.907, 4.878, 19.935], [9.446, 2.794, 19.281], [9.24, 5.774, 16.006], [7.792, 7.77, 23.148], [-0.287, 2.633, 16.332], [9.536, 3.809, 23.526], [7.751, 9.627, 19.139], [10.148, 1.492, 17.935], [0.787, 7.77, 23.149], [2.553, 4.95, 19.952], [9.537, 6.618, 23.577], [9.54, 10.432, 22.05], [9.54, 1.366, 23.578], [0.788, 6.298, 21.761], [4.452, 9.188, 19.306], [7.379, 4.856, 13.968], [6.635, 3.225, 16.02], [9.484, 6.256, 18.094], [2.54, 3.812, 23.528], [0.789, 2.517, 23.155], [4.448, 6.727, 12.687], [4.196, 2.396, 19.45], [5.38, 3.161, 13.784], [9.554, 8.988, 16.033], [2.701, 1.06, 16.635], [3.648, 7.848, 15.24], [1.742, 7.676, 12.482], [0.347, 4.567, 15.752], [0.509, 3.793, 13.801], [6.129, 9.544, 17.788], [6.657, 1.373, 16.839], [9.688, 10.195, 19.821], [7.307, 6.962, 12.946], [8.827, 2.46, 14.184]]}, "run_times": ["melt and quench of 2 cells with the learned potential PET-MAD, 64 runs (158 atoms): 2,250 to 5,019 s each on 4 vCPUs (AMD EPYC, Intel Xeon).", "r²SCAN relaxation, 125 runs (158 atoms): 89 to 966 s each on 16 vCPUs (AMD EPYC, Intel Xeon).", "HSE06 single point, 4 runs (158 atoms): 521 to 695 s each on 16 vCPUs (AMD EPYC, Intel Xeon)."]}